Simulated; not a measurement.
{"material": "amorphous Cu₆₂Y₃₈", "nominal_atomic_percent": {"Cu": 62.0, "Y": 38.0}, "how_its_cells_were_made": "The learned potential PET-MAD-S 1.6 cooled 6 melts of about 100 atoms (starting temperature 1600 to 1800 K) at 12 to 14 K/ps, with its pressure corrected to DFT's, to 45% of their starting temperature, and then to 300 K in a few ps. VASP, in r²SCAN at one k-point, without spin, then relaxed each glass's atoms and volume at 0 K. So fast a quench leaves more disorder than a real glass has, and the composition may really crystallise or unmix.", "cell": "Number 2 of 6. One cell's values scatter about the glass's.", "atoms_in_the_cell": {"Cu": 62, "Y": 38}, "structure": {"method": "A learned potential's quench, relaxed in r²SCAN by VASP.", "cubic_cell_side_angstrom": 12.397, "positions_angstrom": {"Cu": [[4.43, 11.43, 4.85], [6.49, 1.43, 9.05], [3.72, 11.7, 0.68], [10.44, 5.71, 1.36], [7.64, 5.92, 5.52], [6.63, 11.3, 8.6], [5.65, 6.05, 3.95], [4.71, 5.91, 8.73], [11.06, 8.85, 10.77], [2.53, 9.58, 1.7], [5.3, 5.83, 6.28], [9.1, 7.71, 9.64], [9.13, 6.5, 7.53], [4.07, 12.27, 8.31], [7.13, 9.45, 10.29], [0.0, 10.17, 8.86], [8.97, 10.42, 11.52], [9.78, 2.43, 6.99], [0.13, 12.18, 4.88], [11.02, 1.97, 4.82], [2.17, 1.57, 8.44], [7.03, 2.22, 0.58], [11.66, 10.01, 6.4], [8.55, 12.21, 9.93], [11.73, 2.77, 11.66], [10.89, 3.97, 3.27], [0.58, 10.98, 1.12], [1.89, 8.35, 8.91], [3.69, 11.86, 10.7], [11.46, 6.54, 3.4], [3.01, 9.41, 4.2], [7.97, 4.88, 12.37], [1.19, 5.19, 6.52], [8.56, 0.65, 2.55], [2.92, 3.78, 10.05], [5.76, 3.75, 5.05], [4.22, 1.73, 9.88], [1.56, 11.95, 9.43], [9.98, 4.5, 8.44], [2.86, 2.3, 2.07], [10.01, 8.2, 2.37], [6.94, 11.49, 4.33], [2.9, 0.83, 6.15], [8.04, 5.49, 9.89], [0.6, 7.1, 10.6], [4.03, 2.2, 4.39], [4.51, 1.82, 0.13], [10.73, 10.05, 0.79], [6.13, 7.06, 10.56], [5.07, 10.4, 6.9], [8.92, 0.3, 0.15], [0.06, 7.43, 5.47], [8.48, 0.52, 7.63], [5.82, 6.22, 0.52], [1.17, 5.68, 4.13], [4.82, 10.31, 2.61], [7.51, 10.42, 6.42], [2.03, 5.85, 8.79], [3.19, 3.98, 0.12], [1.04, 4.77, 11.31], [3.44, 4.79, 4.58], [6.38, 7.87, 2.23]], "Y": [[0.26, 3.61, 8.86], [3.69, 3.61, 7.33], [10.79, 4.87, 5.79], [11.79, 7.39, 8.13], [5.83, 8.8, 4.74], [5.88, 0.89, 6.36], [8.06, 10.34, 2.04], [2.96, 7.3, 6.38], [6.31, 12.23, 11.5], [8.2, 5.8, 2.78], [3.32, 6.99, 2.57], [9.65, 11.86, 5.07], [6.78, 7.74, 7.88], [0.74, 4.22, 1.61], [1.7, 9.91, 11.32], [8.27, 2.67, 4.44], [5.21, 3.95, 2.1], [0.06, 9.55, 3.65], [11.89, 0.52, 7.5], [9.1, 2.43, 10.08], [5.1, 9.15, 0.15], [10.62, 5.47, 11.02], [9.44, 8.2, 5.25], [7.26, 4.04, 7.58], [1.27, 2.73, 4.77], [2.06, 10.62, 6.72], [9.5, 10.17, 8.4], [11.31, 12.03, 11.03], [11.6, 0.72, 2.21], [5.8, 3.89, 10.88], [3.32, 6.51, 11.2], [8.45, 7.74, 12.32], [2.39, 12.16, 3.15], [4.37, 9.48, 9.3], [1.86, 1.49, 11.74], [0.01, 7.73, 0.85], [9.59, 2.95, 1.07], [5.63, 0.67, 2.51]]}}, "density": {"method": "The volume that VASP's r²SCAN gave after the learned potential's quench.", "known_error": "Against 31 measured amorphous metals it was 3% high on average, and its root-mean-square error in a change was 9%.", "g_per_cm3": 6.38}, "resistivity": {"method": "Calculated by the Kubo–Greenwood formula, in r²SCAN without spin, by our plane-wave PAW DFT code, at 500 eV on a shifted 3×3×3 mesh. The formula's delta function is broadened to a half-width of 0.1 eV at 1/e of its height. The conductivity is averaged over the axes. The structure is VASP's relaxed one, with no thermal motion, so the temperature enters only by the Fermi function. Spin–orbit coupling, localisation beyond the cell, and a real sample's impurities, voids and surfaces are left out.", "known_error": "It narrowly missed our bar on 93 measured amorphous metals with under 40% of Mn, Fe and Co. It was about 10% low on average, and the root-mean-square error of the logarithm was 26% (32% among films), against 53% for one constant. By a split made afterwards, the 71 that are based on transition metals give 21% against 28%, with 83% of clearly different pairs in the right order, where our bar is 85%. All ten that measure over 300 µΩ cm came out at 0.4 to 0.7 of that. Only one of the 93 held nitrogen, and none was a boride or phosphide of an early transition metal.", "at_300_k_microohm_cm": 149.0, "at_other_broadenings_microohm_cm": {"0.05 eV": 150.0, "0.2 eV": 148.0, "0.4 eV": 148.0}, "notes_on_the_results": {"cautions": ["Among the checked alloys that were calculated at 100 to 200 µΩ cm, one constant did as well as this method (22%), so a small difference from another such alloy may not be real."]}}, "density_of_states": {"method": "Our sums over the same levels, in r²SCAN without spin, by our plane-wave PAW DFT code, each broadened by exp(−x²/s²) with s = 0.15 eV, and counting both spins.", "known_error": "It wasn't checked against measurements. A measured Sommerfeld coefficient is larger than the bare one, by the electrons' coupling to vibrations and spins.", "at_the_fermi_level_per_ev_and_atom": 0.68}, "run_times": ["r²SCAN ground state and Kubo–Greenwood sums in our DFT code (100 atoms): 387 s on 16 vCPUs (AMD EPYC)."]}